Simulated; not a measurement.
{"formula": "K3AgZr2Se6", "space_group": "C2/m", "property": "refractive index and optical absorption", "method": {"name": "r²SCAN+rVV10 by independent particles, moved to HSE06's gap, without excitons, local fields, phonons or spin–orbit coupling", "program": "dft", "known_error": "In our tests on 54 crystals with direct gaps over 1.2 eV, it missed the refractive index measured below the gap by 3% on average, while Abbe numbers were about a quarter too high, and absorption near the edge was often only half the measured."}, "notes": ["The onsets share the error of HSE06's gap. In our tests on nine compounds of Cu with an early transition metal, HSE06 was usually too wide, by 0.3 eV on average, and in two such oxides of Ag it was within 0.25.", "Coordinates of k are in the reciprocal axes of the conventional cell.", "The remaining notes are on the crystal's structure and ground state.", "r²SCAN+rVV10 puts Cu's and Ag's filled d levels too high, so such a compound's gap is typically 0.6 to 1.1 eV too narrow, and can close."], "values": {"refractive_index_at_long_wavelengths": 2.63, "electronic_permittivity": 6.9, "refractive_index_at_589_nm": 3.41, "refractive_index_at_589_nm_by_polarisation": {"perpendicular to the ab plane": 2.67, "along a": 3.68, "along b": 3.76}, "birefringence_at_long_wavelengths": 0.318, "birefringence_at_589_nm": 1.084, "abbe_number": null, "onset_of_direct_absorption_at_1_per_μm_eV": 2.12, "onset_above_band_gap_eV": 0.15, "onset_of_direct_absorption_at_10_per_μm_eV": 2.2, "direct_absorption_at_589_nm_per_μm": 0.57, "efficiency_of_an_ideal_solar_cell_0.5_μm_thick_by_direct_absorption_percent": 19.1}, "structure": {"cell": {"a": 6.98, "b": 12.111, "c": 7.825, "beta": 107.1}, "sites": [["K", "2a", 0, 0, 0], ["K", "4g", 0, 0.344, 0], ["Ag", "2d", 0, 0.5, 0.5], ["Zr", "4h", 0, 0.1685, 0.5], ["Se", "4i", 0.2125, 0, 0.6972], ["Se", "8j", 0.2463, 0.3215, 0.7042]], "relaxed_in": "r²SCAN+rVV10", "starting_structure": "a calculated one from the Alexandria database"}, "ground_state": {"method": "r²SCAN+rVV10", "program": "dft", "energy_above_hull_meV_per_atom": 28, "magnetic_order": "none"}, "notes_on_the_results": {"notes": ["Every transition is moved up by 0.53 eV, which makes the least direct gap 2.03 eV, as in HSE06. The band gap in HSE06 is 1.97 eV, and without phonons nothing is absorbed between the two.", "The transition across r²SCAN+rVV10's least direct gap, at the zone-boundary point k = (0, 1, 0), is forbidden or nearly so: its Kane energy 2|p|²/m is under 0.01 eV. The first transition at that point whose mean Kane energy is 1 eV or more lies 1.41 eV higher.", "Some polarisation reaches 1 per μm at 2.11 eV, and at 2.32 eV all of them do, a spread of 0.21 eV. The first polarisation lies along b and the last perpendicular to the ab plane, 90° apart.", "Up to 9 eV, the mean ε₂, smoothed by 0.1 eV, has peaks of 6.8 at 2.5 eV, 7.6 at 3.6 eV, 8.1 at 5.7 eV and 5.7 at 7.5 eV.", "Light of 589 nm lies above the direct gap, so the index there is the real part of a complex one, which we haven't tested and which can change fast with the wavelength. The mean index doesn't rise from 656 nm to 486, where it is 3.04 and 2.68, so it has no Abbe number.", "Sunlight (AM1.5G) offers 15.2 mA/cm² above the band gap of 1.97 eV, of which a film 500 nm thick on a mirror, with no reflection at its front, absorbs 12.4 by direct transitions. With only the radiative loss of a perfect absorber with that gap, a film's efficiency would be 19.1%."]}, "run_times": {"this_property": ["HSE06 single point with band energies (12 atoms, 48 k-points, bands at 4 k-points): 41 s on 16 vCPUs (Intel Xeon).", "r²SCAN+rVV10 single point with independent-particle optics (12 atoms, 4×4×4 k-mesh, 151 bands, k·p interpolation between the k-points): 1.9 min on 4 vCPUs (Intel Xeon).", "r²SCAN+rVV10 single point with independent-particle optics (12 atoms, 4×4×4 k-mesh, 1 k-point for the optics, 29 empty bands): 46 s on 4 vCPUs (Intel Xeon).", "Together these used 22 vCPU-minutes."]}}